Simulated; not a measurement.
{"material": "Pm-3m SmRh(111) on Pnma PtSi(101)", "family": "joints between two conductors", "design": {"substrate": "PtSi", "film": "SmRh", "fit": 1}, "method": "One abrupt interface between two stoichiometric slabs in vacuum, at 0 K, with the film strained to the substrate. Indices are on the axes of each space group's standard setting. Each crystal was relaxed beforehand in r²SCAN+rVV10 in VASP. The learned potential PET-MAD ranked its faces and endings, and with D3 chose the arrangement, and but for magnetic metals and some other magnets set the film's thinning and inner displacements and each slab's far face, which DFT holds as they are. r²SCAN+rVV10 in our DFT code (PAW, 480 eV, dipole correction) relaxed up to 6 Å on each side of the interface, and the same atoms of each slab alone, for up to three pairs of endings. The values are those of the pair with the highest work of separation less the cost of its two cuts, which is the potential's less what the bare slabs gain in DFT.", "check_against_measurements": {"summary": "The works were compared with published values for 30 pairs. The 6 pairs of solid elements, whose values rest on estimated surface energies, were 0.27 J/m² off (root mean square), but the 24 of a metal on a carbide, nitride or boride, mostly measured as liquid drops and then raised by 28% (the median by which the solid metals' calculated surface energies exceed their liquids' measured surface tensions), were 1.3 J/m² too high on average, and their differences hardly beat predicting none (1.15 against 1.26 J/m²). The work functions of 41 faces, nearly all of elements, were 0.31 eV off, and 0.11 eV too low on average. Works between other compounds, and the distance, are unchecked. About a fifth of the library was added after this comparison: most of its magnets, ordered alloys and semimetals, every crystal of over 24 atoms, and those with Pr, Nd or a noble gas.", "properties": {"work of separation": {"bar": "missed, with an error in a change of 1.18 J/m², against a bar of 0.45 and 1.44 for predicting no change", "least_change_taken_as_resolved": "1.45 J/m²"}, "contact potential": {"bar": "missed, with an error in a change of 0.41 eV, against a bar of 0.30 and 0.82 for predicting no change", "least_change_taken_as_resolved": "0.45 eV"}}}, "known_limit": "Where our DFT code holds a lanthanide's 4f shell in the core, it uses pslibrary's PAW files with an added f projector. That projector was set by agreement with VASP, so a repeat in VASP isn't wholly independent.", "warnings": ["The 4f electrons of Sm are held in the core, as for a trivalent atom, by pslibrary's PAW files with an added f projector that was set by agreement with VASP.", "Nothing tests how far the two crystals would react in time, or whether this interface could be grown. Other faces, endings or oxygen contents can give very different values."], "caution": "Some of these results are doubtful; see the notes after them.", "substrate": {"formula": "PtSi", "space_group": "Pnma", "lattice_lengths_A": [5.611, 3.606, 5.932], "face": "(101)", "cells_in_the_ending": 1, "outer_planes_before_relaxing": "Pt₂Si, Si at 0.9 Å, Si at 1.7 Å, Pt₂Si at 2.5 Å", "on_the_relaxed_bare_face": "each element's outermost atom lies at a depth of 0.0 Å for Si and 0.1 Å for Pt", "bare_work_function_eV": 5.1}, "film": {"formula": "SmRh", "space_group": "Pm-3m", "lattice_lengths_A": [3.468, 3.468, 3.468], "face": "(111)", "cells_in_the_ending": 1, "outer_planes_before_relaxing": "Rh, Sm at 1.0 Å, Rh at 2.0 Å", "on_the_relaxed_bare_face": "each element's outermost atom lies at a depth of 0.0 Å for Rh and 0.2 Å for Sm", "note": "The lattice lengths are the unstrained crystal's, and the bare levels the strained film's.", "bare_work_function_eV": 3.7}, "fit": "6 cells of SmRh(111) on 4 of PtSi(101), with [1-21] along [10-1], in 117.8 Å² and 168 atoms; the film is strained by −2.0% and −3.9% in the plane and +3.5% along its normal", "values": {"work_of_separation_J_per_m2": 3.32, "shortest_distance_across_A": 2.3, "contact_potential_eV": -1.4}, "standard_errors": {}, "definitions": {"work_of_separation_J_per_m2": "The energy to part the interface into two relaxed slabs, with the film still strained.", "shortest_distance_across_A": "The shortest distance between an atom of the substrate and one of the film.", "contact_potential_eV": "The film's work function less the substrate's, on the bare faces that join."}, "search": ["the learned potential PET-MAD, with D3's dispersion, relaxed 32 placings of 2 pairs of endings, and has a work of separation of 3.53 J/m² for this one", "PtSi ends, before relaxing and in one cell of its face, in Pt₂Si, Si at 0.9 Å, Si at 1.7 Å, Pt₂Si at 2.5 Å", "SmRh ends, before relaxing and in one cell of its face, in Rh, Sm at 1.0 Å, Rh at 2.0 Å", "the potential has no spin, and was given Y in place of Sm"], "other_endings": ["in the same DFT with SmRh ending in Sm, Rh at 1.0 Å, Sm at 2.0 Å, which ranks 0.98 J/m² behind: contact potential −2.66 eV and work of separation 2.34 J/m², with a bare work function of 2.44 eV for SmRh and Sm–Si nearest across (its joined cell's furthest atom, of Sm, moved 0.55 Å)"], "bonding": "shortest distance across 2.30 Å (Rh–Si, the film's atom first); contacts within 1.17 times their covalent radii and 0.7 Å of both atoms' shortest: Rh–Si 8.5 per nm² at 2.30–2.52 Å, Rh–Pt 11.0 per nm² at 2.69–3.02 Å, Sm–Pt 8.5 per nm² at 2.85–3.39 Å, Sm–Si 0.8 per nm² at 2.97 Å", "structure": {"cell_A": [[0.0, 8.165, 0.0], [-14.425, 0.0, 0.0], [0.0, 0.0, 36.0]], "symbols": "Pt Pt Si Si Si Si Pt Pt Pt Pt Si Si Si Si Pt Pt Pt Pt Si Si Si Si Pt Pt Pt Pt Si Si Si Si Pt Pt Pt Pt Si Si Si Si Pt Pt Pt Pt Si Si Si Si Pt Pt Pt Pt Si Si Si Si Pt Pt Pt Pt Si Si Si Si Pt Pt Pt Pt Si Si Si Si Pt Pt Pt Pt Si Si Si Si Pt Pt Pt Pt Si Si Si Si Pt Pt Pt Pt Si Si Si Si Pt Pt Sm Rh Sm Rh Sm Rh Sm Rh Sm Rh Sm Rh Sm Rh Sm Rh Sm Rh Sm Rh Sm Rh Sm Rh Sm Rh Sm Rh Sm Rh Sm Rh Sm Rh Sm Rh Sm Rh Sm Rh Sm Rh Sm Rh Sm Rh Sm Rh Sm Rh Sm Rh Sm Rh Sm Rh Sm Rh Sm Rh Sm Rh Sm Rh Sm Rh Sm Rh Sm Rh Sm Rh", "substrate_atoms": 96, "positions_from_the_learned_potential_A": [[-8.12, 4.35, 6.65], [-9.92, 0.2, 6.68], [-9.92, 5.94, 6.55], [-9.92, 2.58, 7.21], [-8.11, 0.48, 8.12], [-8.11, 5.23, 8.79], [-8.12, 2.79, 9.05], [-9.91, 6.8, 9.07], [-8.11, 0.4, 10.57], [-9.92, 4.45, 10.63], [-9.91, 2.04, 10.75], [-9.92, 6.82, 11.45], [-8.11, 4.74, 12.22], [-8.05, 1.37, 12.9], [-8.12, 7.13, 13.06], [-9.87, 3.02, 13.03], [-8.07, 4.75, 14.61], [-9.86, 0.75, 14.62], [-9.89, 6.38, 14.74], [-9.93, 3.13, 15.44], [-8.06, 0.85, 16.58], [-8.22, 5.8, 16.93], [-8.2, 3.31, 17.03], [-10.1, 7.42, 16.85], [-4.51, 4.35, 6.65], [-6.31, 0.2, 6.68], [-6.31, 5.94, 6.55], [-6.31, 2.58, 7.21], [-4.51, 0.48, 8.12], [-4.5, 5.23, 8.79], [-4.51, 2.79, 9.05], [-6.3, 6.8, 9.07], [-4.5, 0.4, 10.57], [-6.32, 4.45, 10.63], [-6.31, 2.04, 10.75], [-6.31, 6.82, 11.45], [-4.51, 4.74, 12.22], [-4.5, 1.34, 12.93], [-4.51, 7.11, 13.08], [-6.27, 2.99, 13.14], [-4.49, 4.64, 14.66], [-6.31, 0.6, 14.72], [-6.28, 6.35, 14.9], [-6.28, 2.94, 15.66], [-4.5, 0.86, 16.45], [-4.5, 5.6, 16.84], [-4.51, 3.11, 17.33], [-6.3, 7.24, 17.18], [-0.91, 4.35, 6.65], [-2.71, 0.2, 6.68], [-2.71, 5.94, 6.55], [-2.71, 2.58, 7.21], [-0.9, 0.48, 8.12], [-0.89, 5.23, 8.79], [-0.91, 2.79, 9.05], [-2.7, 6.8, 9.07], [-0.9, 0.4, 10.57], [-2.71, 4.45, 10.63], [-2.7, 2.04, 10.75], [-2.7, 6.82, 11.45], [-0.9, 4.74, 12.22], [-0.95, 1.37, 12.9], [-0.9, 7.13, 13.06], [-2.73, 2.99, 13.14], [-0.92, 4.75, 14.61], [-2.71, 0.61, 14.72], [-2.72, 6.35, 14.9], [-2.73, 2.94, 15.66], [-0.95, 0.85, 16.58], [-0.79, 5.8, 16.93], [-0.81, 3.31, 17.03], [-2.71, 7.24, 17.18], [-11.73, 4.35, 6.65], [-13.52, 0.2, 6.68], [-13.52, 5.94, 6.55], [-13.53, 2.58, 7.21], [-11.72, 0.48, 8.12], [-11.71, 5.23, 8.79], [-11.73, 2.79, 9.05], [-13.51, 6.8, 9.07], [-11.71, 0.4, 10.57], [-13.53, 4.45, 10.63], [-13.52, 2.04, 10.75], [-13.52, 6.82, 11.45], [-11.72, 4.74, 12.22], [-11.71, 1.39, 12.9], [-11.73, 7.15, 13.03], [-13.55, 3.02, 13.03], [-11.71, 4.8, 14.53], [-13.58, 0.76, 14.62], [-13.53, 6.38, 14.74], [-13.5, 3.13, 15.44], [-11.72, 1.05, 16.26], [-11.72, 6.58, 18.44], [-11.71, 3.29, 16.91], [-13.33, 7.42, 16.85], [-9.32, 2.83, 29.45], [-9.32, 0.13, 28.38], [-11.72, 1.49, 27.48], [-9.32, 2.85, 26.55], [-9.31, 0.13, 25.48], [-11.72, 1.49, 24.55], [-9.31, 2.83, 23.5], [-9.31, 0.09, 22.5], [-11.72, 1.34, 21.6], [-9.25, 2.8, 20.51], [-9.16, 0.05, 19.46], [-11.71, 0.94, 18.66], [-14.12, 2.83, 29.45], [-14.13, 0.13, 28.38], [-2.1, 1.49, 27.48], [-14.12, 2.85, 26.55], [-14.12, 0.13, 25.48], [-2.1, 1.49, 24.55], [-14.13, 2.83, 23.5], [-14.13, 0.09, 22.5], [-2.12, 1.56, 21.51], [-14.19, 2.81, 20.51], [-14.27, 0.06, 19.47], [-2.04, 1.5, 18.68], [-11.72, 6.91, 29.45], [-11.72, 4.21, 28.38], [-14.12, 5.57, 27.48], [-11.72, 6.93, 26.55], [-11.72, 4.21, 25.48], [-14.12, 5.57, 24.55], [-11.72, 6.89, 23.59], [-11.72, 4.17, 22.55], [-14.16, 5.52, 21.55], [-11.72, 6.77, 20.72], [-11.72, 3.79, 19.66], [-13.76, 5.34, 18.71], [-4.51, 2.83, 29.45], [-4.51, 0.13, 28.38], [-6.91, 1.49, 27.48], [-4.51, 2.85, 26.55], [-4.51, 0.13, 25.48], [-6.91, 1.49, 24.55], [-4.51, 2.86, 23.52], [-4.51, 0.21, 22.52], [-6.89, 1.56, 21.51], [-4.51, 2.99, 20.5], [-4.5, 0.33, 19.41], [-6.96, 1.49, 18.68], [-2.1, 6.91, 29.45], [-2.11, 4.21, 28.38], [-4.51, 5.57, 27.48], [-2.1, 6.93, 26.55], [-2.1, 4.21, 25.48], [-4.51, 5.57, 24.55], [-2.09, 6.97, 23.52], [-2.12, 4.24, 22.5], [-4.5, 5.64, 21.67], [-2.2, 7.01, 20.58], [-2.16, 4.35, 19.38], [-4.51, 5.69, 19.04], [-6.91, 6.91, 29.45], [-6.91, 4.21, 28.38], [-9.32, 5.57, 27.48], [-6.91, 6.93, 26.55], [-6.91, 4.21, 25.48], [-9.32, 5.57, 24.55], [-6.92, 6.97, 23.52], [-6.9, 4.24, 22.5], [-9.28, 5.52, 21.55], [-6.81, 7.01, 20.58], [-6.85, 4.35, 19.38], [-9.67, 5.34, 18.71]], "relaxed_positions_A": [[-8.12, 4.35, 6.65], [-9.92, 0.2, 6.68], [-9.92, 5.94, 6.55], [-9.92, 2.58, 7.21], [-8.11, 0.48, 8.12], [-8.11, 5.23, 8.79], [-8.12, 2.79, 9.05], [-9.91, 6.8, 9.07], [-8.11, 0.4, 10.57], [-9.92, 4.45, 10.63], [-9.91, 2.04, 10.75], [-9.92, 6.82, 11.45], [-8.11, 4.74, 12.22], [-8.09, 1.38, 12.9], [-8.13, 7.14, 13.06], [-9.88, 3.02, 13.08], [-8.07, 4.8, 14.6], [-9.85, 0.71, 14.71], [-9.92, 6.38, 14.76], [-9.92, 3.13, 15.49], [-8.05, 0.96, 16.51], [-8.23, 5.84, 16.98], [-8.13, 3.38, 17.01], [-10.19, 7.28, 16.92], [-4.51, 4.35, 6.65], [-6.31, 0.2, 6.68], [-6.31, 5.94, 6.55], [-6.31, 2.58, 7.21], [-4.51, 0.48, 8.12], [-4.5, 5.23, 8.79], [-4.51, 2.79, 9.05], [-6.3, 6.8, 9.07], [-4.5, 0.4, 10.57], [-6.32, 4.45, 10.63], [-6.31, 2.04, 10.75], [-6.31, 6.82, 11.45], [-4.51, 4.74, 12.22], [-4.5, 1.38, 12.91], [-4.51, 7.14, 13.04], [-6.29, 3.03, 13.1], [-4.5, 4.81, 14.62], [-6.32, 0.62, 14.65], [-6.29, 6.41, 14.96], [-6.32, 2.99, 15.54], [-4.51, 0.92, 16.31], [-4.5, 5.68, 17.07], [-4.51, 3.27, 17.03], [-6.34, 7.34, 17.19], [-0.91, 4.35, 6.65], [-2.71, 0.2, 6.68], [-2.71, 5.94, 6.55], [-2.71, 2.58, 7.21], [-0.9, 0.48, 8.12], [-0.89, 5.23, 8.79], [-0.91, 2.79, 9.05], [-2.7, 6.8, 9.07], [-0.9, 0.4, 10.57], [-2.71, 4.45, 10.63], [-2.7, 2.04, 10.75], [-2.7, 6.82, 11.45], [-0.9, 4.74, 12.22], [-0.92, 1.38, 12.9], [-0.89, 7.14, 13.06], [-2.71, 3.03, 13.1], [-0.93, 4.8, 14.6], [-2.69, 0.63, 14.65], [-2.72, 6.41, 14.96], [-2.69, 2.99, 15.54], [-0.97, 0.96, 16.51], [-0.78, 5.84, 16.98], [-0.88, 3.38, 17.01], [-2.67, 7.34, 17.19], [-11.73, 4.35, 6.65], [-13.52, 0.2, 6.68], [-13.52, 5.94, 6.55], [-13.53, 2.58, 7.21], [-11.72, 0.48, 8.12], [-11.71, 5.23, 8.79], [-11.73, 2.79, 9.05], [-13.51, 6.8, 9.07], [-11.71, 0.4, 10.57], [-13.53, 4.45, 10.63], [-13.52, 2.04, 10.75], [-13.52, 6.82, 11.45], [-11.72, 4.74, 12.22], [-11.72, 1.41, 12.91], [-11.72, 7.19, 13.03], [-13.54, 3.01, 13.08], [-11.72, 4.8, 14.55], [-13.59, 0.71, 14.72], [-13.51, 6.38, 14.75], [-13.51, 3.13, 15.49], [-11.72, 1.02, 16.31], [-11.72, 6.44, 18.6], [-11.72, 3.28, 16.96], [-13.24, 7.28, 16.92], [-9.31, 2.9, 29.86], [-9.31, 0.21, 28.8], [-11.72, 1.56, 27.89], [-9.31, 2.93, 26.97], [-9.31, 0.21, 25.9], [-11.72, 1.57, 24.96], [-9.31, 2.89, 23.78], [-9.31, 0.12, 22.7], [-11.72, 1.32, 21.82], [-9.19, 2.84, 20.68], [-9.19, 0.01, 19.53], [-11.72, 0.79, 18.68], [-14.12, 2.9, 29.86], [-14.12, 0.21, 28.8], [-2.1, 1.56, 27.89], [-14.12, 2.93, 26.97], [-14.12, 0.21, 25.9], [-2.1, 1.57, 24.96], [-14.13, 2.89, 23.78], [-14.12, 0.12, 22.7], [-2.13, 1.65, 21.72], [-14.24, 2.84, 20.68], [-14.24, 0.01, 19.53], [-1.78, 1.54, 18.76], [-11.72, 6.99, 29.86], [-11.72, 4.29, 28.8], [-14.12, 5.65, 27.89], [-11.72, 7.01, 26.97], [-11.72, 4.29, 25.9], [-14.12, 5.65, 24.96], [-11.72, 6.89, 23.84], [-11.72, 4.18, 22.79], [-14.23, 5.51, 21.65], [-11.72, 6.7, 20.88], [-11.72, 3.67, 19.78], [-13.77, 5.17, 18.73], [-4.5, 2.9, 29.86], [-4.51, 0.21, 28.8], [-6.91, 1.56, 27.89], [-4.5, 2.93, 26.97], [-4.5, 0.21, 25.9], [-6.91, 1.57, 24.96], [-4.5, 2.99, 23.89], [-4.5, 0.36, 22.92], [-6.88, 1.65, 21.72], [-4.5, 3.25, 21.13], [-4.5, 1.13, 19.27], [-7.23, 1.54, 18.76], [-2.1, 6.99, 29.86], [-2.1, 4.29, 28.8], [-4.5, 5.65, 27.89], [-2.1, 7.01, 26.97], [-2.1, 4.29, 25.9], [-4.51, 5.65, 24.96], [-2.05, 7.05, 23.81], [-2.11, 4.34, 22.8], [-4.5, 5.9, 21.89], [-2.2, 7.16, 20.76], [-2.47, 4.53, 19.35], [-4.5, 6.66, 19.2], [-6.91, 6.99, 29.86], [-6.91, 4.29, 28.8], [-9.31, 5.65, 27.89], [-6.91, 7.01, 26.97], [-6.91, 4.29, 25.9], [-9.31, 5.65, 24.96], [-6.96, 7.05, 23.81], [-6.9, 4.34, 22.8], [-9.2, 5.51, 21.65], [-6.81, 7.16, 20.76], [-6.54, 4.53, 19.35], [-9.67, 5.17, 18.73]], "largest_force_eV_per_A": 0.043}, "notes_on_the_results": {"warnings": ["The joined cell has rearranged, moving an atom of Si in PtSi by 1.8 Å, and another search could end elsewhere.", "The crystals have begun to react or mix, and the values include that. These atoms have lost at least half of their shortest bonds to their own crystal, and are bonded to the other: 1 Si of PtSi (from Pt to Rh)."]}, "run_times": ["structure search with the learned potential PET-MAD and D3 (168 atoms): 332 s on 16 vCPUs (AMD EPYC).", "r²SCAN+rVV10 relaxation of a slab in our DFT code, 5 runs (72 to 168 atoms): 67 to 2,512 s each on 16 vCPUs (AMD EPYC, Intel Xeon).", "r²SCAN+rVV10 single point of a slab in our DFT code, 5 runs (72 to 168 atoms): 47 to 419 s each on 16 vCPUs (Intel Xeon)."]}